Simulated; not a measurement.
{"formula": "MnSi", "space_group": "P2_13", "property": "the band gap as a Kohn–Sham gap plus an explicit derivative discontinuity", "method": {"name": "the GLLB-SC potential, starting from the crystal as relaxed in HSE06", "program": "GPAW 26.7.0", "run_in": "GLLB-SC", "in_general": "Kuisma and colleagues' potential (2010) models exact exchange, and jumps when an electron is added. It runs self-consistently on the ground state's structure, in any antiferromagnetic order, without spin–orbit coupling. Against measured gaps (Tran and Blaha's list, 2017), at measured cells, ours err by 0.35 eV without bias for 29 common s–p semiconductors. They average 0.8 eV too high for 19 wide-gap insulators, and 0.9 too low for four copper(I) compounds. GPAW gives the levels and the discontinuity, and our own scripts find the band edges. Any check in JDFTx uses pseudopotentials from an atomic solver of our own, since it can't read GPAW's files.", "caveats": ["GLLB-SC is erratic for antiferromagnets. In our tests Fe₂O₃'s gap lay 2.8 eV over the measured one, and those of MnO, Cr₂O₃, CoO and NiO 0.3 to 1.3 under."]}, "notes": ["GLLB-SC is erratic for antiferromagnets. In our tests Fe₂O₃'s gap lay 2.8 eV over the measured one, and those of MnO, Cr₂O₃, CoO and NiO 0.3 to 1.3 under. Where a second program found a gap too, that differed from GPAW's by up to 0.9 eV."], "caution": "Some of these results are doubtful; see the notes after them.", "values": {"band_gap_in_GLLB-SC_in_eV": 0, "excess_of_the_least_direct_gap_over_the_band_gap_in_GLLB-SC_in_eV": null}, "structure": {"cell": {"a": 4.743}, "sites": [["Mn", "4a", 0.1081, 0.1081, 0.1081], ["Si", "4a", 0.403, 0.403, 0.403]], "relaxed_in": "HSE06", "starting_structure": "a measured one from the Crystallography Open Database"}, "notes_on_the_results": {"notes": ["Band gap in GLLB-SC, by GPAW, on the structure and in the magnetic order that HSE06 gave: none, so it is a metal. It keeps the ground state's symmetry and order of moments, so a gapped state with the orbitals or the charges ordered otherwise would be missed. It began from free atoms with the ground state's moments, so a shell that has a choice of orbitals may have filled others than the ground state's.", "With no gap between the Kohn–Sham levels, there is no derivative discontinuity to add.", "Band gap in HSE06 itself, by our DFT code in the ground state: none, so it is a metal.", "Moments within atomic spheres in GLLB-SC: Mn 3.99 μB (HSE06 has 3.25 to 3.44)."], "on_the_method": {"caveats": ["Band gap in GLLB-SC, by GPAW, on the structure and in the magnetic order that HSE06 gave: none, so it is a metal. It keeps the ground state's symmetry and order of moments, so a gapped state with the orbitals or the charges ordered otherwise would be missed. It began from free atoms with the ground state's moments, so a shell that has a choice of orbitals may have filled others than the ground state's."]}}, "run_times": {"this_calculation": ["GPAW, GLLB-SC ground state and band-edge search (16 atoms, 120 k-points, spin-polarised): 23 min on 16 vCPUs (AMD EPYC)."]}}